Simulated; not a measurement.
{"formula": "AlP", "space_group": "F-43m", "property": "the electronic and static permittivities, Born charges and optical vibrations at Γ", "method": {"name": "the dielectric response, starting from the crystal as relaxed in HSE06", "program": "our DFT code", "run_in": "HSE06", "as_run": ["Our DFT code calculated the response to a field and the vibrations at Γ by perturbation theory in HSE06, for the relaxed crystal."], "by_quantity": ["birefringence: HSE06, of the electrons alone, at long wavelengths; in size", "refractive index: HSE06, of the electrons alone, at long wavelengths"], "in_general": "Perturbation theory gives the electronic permittivity and, except in most magnets, the Born charges. Where it can't take the ground state's functional, another stands in. Harmonic vibrations give the ions' part. Against measurements, r²SCAN's electronic permittivity was typically 5% off (HSE06's 2%), at worst 31% high or 66% low, and the top frequency 3%. Across 120 crystals, r²SCAN's static permittivity was typically 4% off below 20, and 21% above. Our DFT code gives the electrons' response and force constants. A repeat uses VASP. Our own scripts take slopes where runs give only forces or Berry phases, impose symmetry and sum rules, find the modes, and apply Gonze and Lee's formulas."}, "notes": ["Our DFT code calculated the response to a field and the vibrations at Γ by perturbation theory in HSE06, for the relaxed crystal."], "values": {"electronic_permittivity": 7.22, "static_permittivity": 9.4, "refractive_index": 2.686, "birefringence": 0, "lowest_optical_vibration_at_Γ_in_cm⁻¹": 443, "highest_vibration_at_Γ_without_the_longitudinal_shift_in_cm⁻¹": 443, "highest_vibration_at_Γ_with_the_longitudinal_shift_in_cm⁻¹": 505}, "structure": {"cell": {"a": 5.479}, "sites": [["Al", "4a", 0, 0, 0], ["P", "4c", 0.25, 0.25, 0.25]], "relaxed_in": "HSE06", "starting_structure": "a measured one from the Crystallography Open Database"}, "notes_on_the_results": {"notes": ["Electronic permittivity ε∞, with the ions held: 7.22. Well below the gap and above the vibrations, the mean gives a refractive index of 2.686.", "Born charges in e, as means over directions: Al +2.25, P −2.25.", "Static permittivity, with the ions free and the cell held: 9.36. The ions' part comes from the vibration at 443 cm⁻¹, whose kinetic energy is 53% Al and 47% P.", "Optical vibrations at Γ, without the longitudinal shift, in cm⁻¹: 443* (×3). Those marked * are infrared-active. With the field that a long polar wave brings, the highest frequency in any direction is 505 cm⁻¹."]}, "run_times": {"this_calculation": ["Our DFT code, HSE06 DFPT Γ-point phonons with their ground state (2 atoms, 6×6×6 k-mesh): 55 s on 16 vCPUs (Intel Xeon).", "Our DFT code, HSE06 single point (2 atoms, 4×4×4 k-mesh): 1 s on 16 vCPUs (Intel Xeon).", "Our DFT code, HSE06 DFPT permittivity and Born charges with their ground state (2 atoms, 4×4×4 k-mesh, 6×6×6 k-mesh for the field's response in a reduced basis, 3×3×3 k-mesh for the exact exchange in that response): 56 s on 16 vCPUs (Intel Xeon).", "Together these used 30 vCPU-minutes."]}}